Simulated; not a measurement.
{"formula": "CsInCl4", "space_group": "I4_1/a", "property": "spin–orbit splittings at the band edges", "method": {"name": "r²SCAN with spin–orbit coupling", "program": "dft", "known_error": "In our tests on 11 semiconductors with no atom heavier than tellurium, r²SCAN's split-off energies were typically 5% under the measured ones (in Carrier and Wei, arXiv:cond-mat/0403409), while its gaps are usually too narrow, and its spin splittings have had only one test against measurement (Sakano et al., arXiv:1205.3005)."}, "notes": ["The bands, and so the gap, were made self-consistent with spin–orbit coupling, with no atom moved.", "The crystal has an inversion, which with time reversal keeps every level twofold, so no band's spins are split.", "The remaining notes are on the crystal's structure and ground state.", "The gap of a halide in r²SCAN+rVV10 is typically 25 to 35% too narrow, by our tests."], "values": {"r²SCAN_gap_without_the_coupling_eV": 4.44, "r²SCAN_gap_with_the_coupling_eV": 4.42, "valence_top_at": "Γ", "conduction_bottom_at": "Γ", "valence_spin_splitting_meV": 0, "valence_spin_splitting_coefficient_α_eV_Å": 0, "conduction_spin_splitting_meV": 0, "conduction_spin_splitting_coefficient_α_eV_Å": 0}, "structure": {"origin_choice": 2, "cell": {"a": 7.247, "c": 15.784}, "sites": [["Cs", "4a", 0, 0.25, 0.125], ["In", "4b", 0, 0.25, 0.625], ["Cl", "16f", 0.1527, 0.0249, 0.7095]], "relaxed_in": "r²SCAN+rVV10", "starting_structure": "a calculated one from the Open Quantum Materials Database"}, "ground_state": {"method": "r²SCAN+rVV10", "program": "dft", "energy_above_hull_meV_per_atom": 64, "magnetic_order": "none"}, "notes_on_the_results": {"notes": ["Without the coupling, neither edge is a threefold level that lies clear of the other bands, so no split-off energy is given.", "The remaining notes are on the crystal's structure and ground state.", "Another structure of this formula, one built by analogy with a form of CsInI₄, in space group P2_1/c, lies 9 meV per atom below the crystal."]}, "run_times": {"this_property": ["r²SCAN single point, 2 runs (12 atoms): 9 s (32 k-points) and 16 s (5×5×5 k-mesh) on 4 vCPUs (AMD EPYC).", "r²SCAN single point with band energies, 2 runs (12 atoms, 32 k-points): 8 s (bands at 3 k-points) and 15 s (bands at 24 k-points) on 4 vCPUs (AMD EPYC).", "r²SCAN+SOC single point with band energies (12 atoms, 32 k-points, with a search for the band edges over many further k-points): 14 s on 16 vCPUs (AMD EPYC).", "Together these used 6.9 vCPU-minutes."]}}